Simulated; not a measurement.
{"formula": "Mn2FeB2", "space_group": "P4/mbm", "property": "orbital make-up of the electronic states", "method": {"name": "r²SCAN, with Löwdin's projections of the states", "program": "our DFT code", "known_error": "In our tests on 61 crystals, our DFT code and VASP agreed within 0.05 eV on a centre and 1 point on a share nine times in ten, but another choice of orbitals often changes a share by 10 to 60% of itself, and typically moves a centre by 0.1 eV, or by 0.3 for an early metal's d and 0.7 for a metal's p."}, "notes": ["Our DFT code projects the states on free atoms' orbitals, made orthogonal by Löwdin's method, and our own script averages over energy, so counts and shares are approximate.", "A shell's centre is the mean energy of the middle 80% of its filled states, over all its element's atoms, and its marks are the means around their 10% and 90% points. Its count includes its share of the bonds, so a formally empty shell has one too.", "Energies are from the Fermi level, and states are counted down to −12 eV, or −17 for B 2p. A shell may have gaps between its marks, so its centre is a mean and needn't be a level. Weight in a distant band can pull a mark far out, and the centre too.", "Densities of states are of both spins, and are converged to about 5%, except beside narrow peaks and in dips. Those at the Fermi level are averaged over about 0.1 eV, so beside a steep edge they take in its tail.", "The rest of the states lies in shells that aren't named, such as most elements' outer s, or in no orbital, as between the atoms. Most metals' empty p shells aren't projected on, so their neighbours' counts and shares take in part of that weight.", "The remaining notes are on the crystal's structure and ground state.", "r²SCAN puts the magnetic metals Cr, Fe and Co too low in energy beside many of their compounds, so one that has been made can seem unstable, most of all where that element is among its competing phases.", "r²SCAN can give a metal moments that are too large, or that the real one lacks, and can choose the wrong order."], "structure": {"cell": {"a": 5.484, "c": 2.971}, "sites": [["Mn", "4g", 0.1741, 0.6741, 0], ["Fe", "2b", 0, 0, 0.5], ["B", "4h", 0.383, 0.883, 0.5]], "relaxed_in": "r²SCAN", "starting_structure": "a calculated one from the Alexandria database"}, "values": {"filled_shells": {"Mn 3d": {"electrons_per_atom": 5.8, "centre_eV": -2.55, "lower_mark_eV": -5.4, "upper_mark_eV": -0.7}, "Fe 3d": {"electrons_per_atom": 6.8, "centre_eV": -2.47, "lower_mark_eV": -4.9, "upper_mark_eV": -0.8}, "B 2p": {"electrons_per_atom": 2.7, "centre_eV": -4.65, "lower_mark_eV": -8.4, "upper_mark_eV": -2.0}}, "states_at_the_fermi_level_per_eV_per_atom": 0.52, "mean_states_per_eV_per_atom_in_ranges_from_the_fermi_level": {"−1.5 to 0 eV": 0.82, "−0.3 to 0 eV": 0.46, "0 to 0.3 eV": 0.47, "0 to 1.5 eV": 0.47}, "shares_at_the_fermi_level_percent": {"Mn 3d": 52, "Fe 3d": 24, "B 2p": 18, "the rest": 6}, "states_at_the_fermi_level_per_eV_per_atom_of_its_element": {"Mn 3d": 0.68, "Fe 3d": 0.62, "B 2p": 0.23}}, "ground_state": {"method": "r²SCAN", "program": "our DFT code", "energy_above_hull_meV_per_atom": 37, "magnetic_order": "ferromagnetic"}, "notes_on_the_results": {"notes": ["Within 1.5 eV of the Fermi level the density of states, per eV and atom and averaged over about 0.1 eV, is highest (1.33) at the lower end of that range. Within 1.5 eV of the Fermi level it is lowest (0.36) at +0.95 eV."]}, "run_times": {"this_property": ["Our DFT code, r²SCAN single point with density of states (10 atoms, 588 k-points, 3,168-point k-mesh for the density of states, spin-polarised): 30 s on 16 vCPUs (AMD EPYC)."]}}